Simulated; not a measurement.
{"formula": "PdPtAu", "space_group": "C2/m", "property": "orbital make-up of the electronic states", "method": {"name": "r²SCAN, with Löwdin's projections of the states", "program": "our DFT code", "known_error": "In our tests on 61 crystals, our DFT code and VASP agreed within 0.05 eV on a centre and 1 point on a share nine times in ten, but another choice of orbitals often changes a share by 10 to 60% of itself, and typically moves a centre by 0.1 eV, or by 0.3 for an early metal's d and 0.7 for a metal's p."}, "notes": ["Our DFT code projects the states on free atoms' orbitals, made orthogonal by Löwdin's method, and our own script averages over energy, so counts and shares are approximate.", "A shell's centre is the mean energy of the middle 80% of its filled states, over all its element's atoms, and its marks are the means around their 10% and 90% points. Its count includes its share of the bonds, so a formally empty shell has one too.", "Energies are from the Fermi level, and states are counted down to −12 eV. A shell may have gaps between its marks, so its centre is a mean and needn't be a level. Weight in a distant band can pull a mark far out, and the centre too.", "Densities of states are of both spins, and are converged to about 5%, except beside narrow peaks and in dips. Those at the Fermi level are averaged over about 0.1 eV, so beside a steep edge they take in its tail.", "The rest of the states lies in shells that aren't named, such as most elements' outer s, or in no orbital, as between the atoms. Most metals' empty p shells aren't projected on, so their neighbours' counts and shares take in part of that weight.", "These states are calculated without spin–orbit coupling, which would split Au 5d and Pt 5d."], "structure": {"cell": {"a": 8.838, "b": 3.929, "c": 5.723, "beta": 106.68}, "sites": [["Pd", "4i", -0.0004, 0, 0.2576], ["Pt", "4i", 0.3346, 0, 0.4246], ["Au", "4i", 0.3345, 0, 0.9173]], "relaxed_in": "r²SCAN", "starting_structure": "a calculated one from the Alexandria database"}, "values": {"filled_shells": {"Pd 4d": {"electrons_per_atom": 9.3, "centre_eV": -2.36, "lower_mark_eV": -5.0, "upper_mark_eV": -0.5}, "Pt 5d": {"electrons_per_atom": 9.0, "centre_eV": -2.78, "lower_mark_eV": -5.4, "upper_mark_eV": -0.4}, "Au 5d": {"electrons_per_atom": 9.7, "centre_eV": -4.07, "lower_mark_eV": -5.9, "upper_mark_eV": -1.4}}, "states_at_the_fermi_level_per_eV_per_atom": 0.91, "mean_states_per_eV_per_atom_in_ranges_from_the_fermi_level": {"−1.5 to 0 eV": 1.52, "−0.3 to 0 eV": 1.61, "0 to 0.3 eV": 0.67, "0 to 1.5 eV": 0.38}, "shares_at_the_fermi_level_percent": {"Pt 5d": 48, "Pd 4d": 35, "Au 5d": 9, "the rest": 8}, "states_at_the_fermi_level_per_eV_per_atom_of_its_element": {"Pd 4d": 0.95, "Pt 5d": 1.3, "Au 5d": 0.26}}, "ground_state": {"method": "r²SCAN", "program": "our DFT code", "energy_above_hull_meV_per_atom": 54, "magnetic_order": "none"}, "notes_on_the_results": {"notes": ["Within 1.5 eV of the Fermi level the density of states, per eV and atom and averaged over about 0.1 eV, is highest (1.97) at −0.25 eV. Within 1.5 eV of the Fermi level it is lowest (0.25) at the upper end of that range."]}, "run_times": {"this_property": ["Our DFT code, r²SCAN single point with density of states (6 atoms, 700 k-points, 3,888-point k-mesh for the density of states): 26 s on 16 vCPUs (AMD EPYC)."]}}